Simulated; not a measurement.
{"material": "amorphous Sb₈Te₈₂Se₁₀", "nominal_atomic_percent": {"Sb": 8.0, "Se": 10.0, "Te": 82.0}, "how_its_cells_were_made": "A learned potential (a NEP) cooled 6 melts of about 100 atoms (starting temperature 1200 K) at 0.7 to 2.1 K/ps, under 0.3 GPa, and another, PET-MAD, annealed them. VASP, in r²SCAN+rVV10 without spin, then relaxed each glass's atoms and volume at 0 K. The melts were cooled under a load, which was chosen to bring six trial glasses near their measured densities. So fast a quench leaves more disorder than a real glass has, and the composition may really crystallise or unmix.", "cell": "Number 1 of 6. One cell's values scatter about the glass's.", "atoms_in_the_cell": {"Sb": 8, "Se": 10, "Te": 82}, "structure": {"method": "A learned potential's quench, last relaxed in r²SCAN+rVV10 by our DFT code.", "cubic_cell_side_angstrom": 15.282, "positions_angstrom": {"Sb": [[4.86, 0.23, 5.4], [15.19, 13.07, 0.87], [7.75, 2.54, 6.96], [7.63, 14.64, 9.0], [6.93, 12.44, 3.55], [6.57, 8.4, 4.28], [7.71, 10.7, 7.3], [15.17, 3.99, 14.45]], "Se": [[0.01, 14.36, 13.83], [5.66, 10.63, 5.47], [0.71, 15.28, 2.02], [5.88, 1.26, 8.47], [6.94, 8.64, 8.68], [10.44, 0.17, 8.45], [6.74, 3.45, 11.38], [13.44, 1.89, 14.02], [14.58, 14.89, 7.31], [4.53, 7.39, 2.99]], "Te": [[0.34, 9.89, 8.0], [9.25, 1.21, 3.42], [10.09, 11.57, 11.39], [5.81, 10.28, 1.76], [7.74, 10.24, 15.12], [12.47, 9.04, 1.8], [2.54, 8.08, 12.79], [5.57, 5.6, 10.83], [4.6, 4.95, 15.03], [14.43, 4.4, 6.77], [3.37, 4.15, 7.93], [0.27, 4.26, 1.96], [7.8, 0.21, 11.97], [11.1, 5.09, 1.42], [12.3, 11.63, 7.88], [11.21, 2.86, 13.22], [13.09, 2.39, 5.18], [1.26, 2.24, 11.05], [12.43, 6.24, 7.32], [2.09, 12.31, 5.55], [10.27, 8.25, 13.64], [15.0, 8.58, 0.8], [0.18, 7.37, 4.64], [4.45, 13.98, 3.06], [1.23, 12.65, 12.36], [1.49, 5.99, 8.86], [9.05, 3.43, 10.0], [13.36, 8.59, 5.94], [4.52, 15.1, 11.45], [9.91, 3.68, 4.59], [9.02, 6.66, 0.26], [9.78, 1.69, 0.63], [3.52, 5.89, 4.8], [13.15, 11.07, 14.08], [14.18, 7.9, 9.86], [15.22, 8.98, 12.19], [10.35, 10.04, 9.04], [5.63, 6.98, 13.25], [13.18, 2.79, 2.43], [3.49, 13.83, 7.32], [2.09, 1.01, 15.15], [13.37, 14.68, 10.73], [2.43, 10.92, 9.56], [5.84, 3.19, 4.84], [7.54, 14.36, 5.87], [12.66, 5.69, 11.21], [3.66, 2.56, 1.64], [2.45, 11.72, 0.74], [3.67, 2.18, 12.72], [1.24, 4.97, 11.51], [0.24, 14.34, 4.93], [2.3, 8.03, 6.33], [2.12, 6.16, 0.31], [2.1, 1.7, 4.85], [7.36, 12.76, 13.9], [1.54, 2.02, 7.52], [12.82, 5.71, 14.16], [3.88, 13.04, 13.19], [13.57, 2.23, 10.31], [10.54, 13.37, 6.59], [7.62, 4.94, 3.54], [13.02, 11.67, 11.33], [7.87, 5.12, 8.06], [1.41, 9.88, 2.59], [10.53, 0.15, 12.55], [11.9, 14.25, 3.64], [3.94, 8.83, 10.46], [10.01, 11.24, 4.33], [5.64, 7.18, 6.87], [0.53, 13.98, 9.57], [10.02, 6.59, 11.47], [12.37, 14.71, 0.9], [8.33, 13.95, 1.33], [5.94, 0.84, 1.32], [11.05, 12.4, 0.01], [12.06, 6.86, 3.43], [7.43, 2.67, 14.9], [5.73, 12.45, 9.45], [11.73, 2.38, 8.18], [13.75, 12.2, 4.03], [7.07, 11.06, 11.47], [9.51, 8.99, 5.85]]}}, "density": {"method": "The volume that VASP's r²SCAN+rVV10 gave after the learned potential's quench.", "known_error": "It was about 4% under the measured density in 32 chalcogenide glasses and films.", "g_per_cm3": 5.69}, "thermal_conductivity": {"method": "Calculated by the harmonic theory of Allen and Feldman, in r²SCAN+rVV10 without spin, by our plane-wave PAW DFT code. That relaxed the cell's atoms again at its volume, to 0.003 eV/Å, and found its force constants by perturbation theory, at 300 eV and Γ. They were interpolated to 4×4×4 wavevectors. The long-ranged forces of the Born charges are left out in this cell, where the filled and empty levels at that k-point, which may be a defect's, lie within 0.5 eV, and the levels there are smeared by 0.05 eV. A mode's diffusivity sums its couplings to the others by the heat flux, and we gave that sum's delta function a Gaussian's standard deviation of 0.25 meV, which is four spacings of the lower half of the modes. The modes have Bose–Einstein statistics, and the structure is frozen at every temperature. Anharmonicity, the long free paths of sound waves, any electrons' heat and a film's interfaces are left out.", "known_error": "It usually reads low, and it failed its check on changes. For about 35 chalcogenide glasses and films at room temperature, it gave a median of about 0.75 of the measured value, and 0.6 to 1.15 for eight in ten. Most bulk selenides read about 0.7, as did Ge₂Sb₂Te₅, the best-measured film, while one laboratory's films and two Te-rich glasses mostly read high. It followed the changes among bulk Ge–Ga–Se glasses, but among like tellurides it did worse than assuming none. Other temperatures are unchecked, and many such glasses soften or crystallise below 600 K.", "at_300_k_w_per_m_k": 0.144, "along_x_y_and_z_at_300_k_w_per_m_k": [0.145, 0.125, 0.161], "by_temperature_w_per_m_k": {"100 K": 0.136, "150 K": 0.14, "200 K": 0.142, "250 K": 0.143, "300 K": 0.144, "400 K": 0.144, "500 K": 0.144, "600 K": 0.144}}, "notes_on_the_results": {"remarks": ["2 of the 6 melts showed Bragg peaks at first, and ended amorphous only when cooled again, faster."]}, "run_times": ["r²SCAN+rVV10 relaxation, perturbation theory and Allen–Feldman sums in our DFT code (100 atoms): 3,238 s on 16 vCPUs (AMD EPYC)."]}